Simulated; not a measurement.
{"material": "amorphous B₆₁Al₃₉ oxide", "family": "silicate glasses and oxynitrides", "design": {"base": "B", "second": "Al", "second_percent": 39, "third": null, "third_percent": 0, "fourth": null, "fourth_percent": 0, "nitrogen": 0}, "nominal_atomic_percent": {"Al": 15.6, "B": 24.4, "O": 60.0}, "method": "One cell of this glass, which learned potentials quenched from the melt and DFT then relaxed. One cell's values scatter about the glass's. Springs kept the hot anions from pairing. So fast a quench leaves more disorder than a real glass has, and the composition may really crystallise or unmix. VASP then calculated the cells in r²SCAN+rVV10 at one k-point, without spin. A cell counts as relaxed if no force is over 0.15 eV/Å. A learned potential proposes how the ions follow a strain or a field, and directions in which it slides are pinned. That can leave one cell's modulus a fifth too high. The moduli are Voigt's averages, an upper bound. Neighbours are counted within 1.32 times the cation's usual distance to its three nearest anions, and their means are over the cations. The mean bond length averages each kind of bond's median. The formation energy is from the elements' crystals and molecules, whose runs had their own cutoff and k-meshes, with no correction. The electrons' responses are plain r²SCAN's. The spectrum is of independent electrons on a finer mesh, with the empty bands raised by HSE06's shift. Tauc's line is fitted where α is 30,000 to 200,000 per cm, and no gap is given where it ends well below the cells' lowest transitions. The index is at 633 nm, from ε∞ in a finite field, with that spectrum's dispersion.", "check_against_measurements": {"summary": "Against measurements on dense films and bulk glasses of oxides and oxynitrides, this method's mean error, and its root-mean-square error in a change, were: density 1% low and 5% (45 cases); Young's modulus 18% low and 21% (29 cases); index 1% high and 3% (34 cases); dielectric constant κ 3% low and 37% (76 cases); Tauc gap 13% low and 23% (31 cases, and 1 with no value). Over amorphous materials of all sorts, they were 1% high and 2% for 50 bond lengths, and 1% high and 13% for 53 coordination numbers. No formation energy or thermal conductivity was compared.", "properties": {"density": {"bar": "met", "least_change_taken_as_resolved": "12%"}, "Young's modulus": {"bar": "missed, with an error in a change of 21% (23% among films), against a bar of 11% and 64% for predicting no change", "least_change_taken_as_resolved": "26%"}, "refractive index": {"bar": "missed, with an error in a change of 4.1% among films, against a bar of 3.5% and 19% for predicting no change", "least_change_taken_as_resolved": "7%"}, "dielectric constant κ": {"bar": "missed, with an error in a change of 37% (45% among films), against a bar of 15% and 90% for predicting no change", "least_change_taken_as_resolved": "57%"}, "Tauc gap": {"bar": "missed, with an error in a change of 23%, against a bar of 9% and 39% for predicting no change", "least_change_taken_as_resolved": "26%"}, "mean bond length": {"bar": "missed, with an error in a change of 2.7% among films, against a bar of 2% and 22% for predicting no change", "least_change_taken_as_resolved": "4%"}, "mean coordination number": {"bar": "missed, with an error in a change of 13% (15% among films), against a bar of 10% and 69% for predicting no change", "least_change_taken_as_resolved": "17%"}}}, "atoms_in_the_cell": {"Al": 15, "B": 25, "O": 60}, "density_g_per_cm3": 2.323, "youngs_modulus_gpa": 59.336, "mean_coordination": 3.65, "mean_bond_length_angstrom": 1.586, "formation_energy_ev_per_atom": -2.759, "static_dielectric_constant": 5.101, "refractive_index": 1.545, "tauc_gap_ev": 7.025, "bulk_modulus_gpa": 40.187, "shear_modulus_gpa": 23.66, "electronic_dielectric_constant": 2.358, "hse06_gap_between_levels_at_gamma_ev": 6.522, "failures": [], "structure_from_the_learned_potential": {"cubic_cell_side_angstrom": 10.52, "positions_angstrom": {"Al": [[6.368, 7.289, 6.691], [9.612, 6.715, 6.667], [10.133, 3.978, 8.361], [9.281, 1.245, 8.28], [9.042, 0.694, 5.671], [6.71, 0.186, 8.106], [1.227, 2.225, 6.411], [4.653, 5.226, 7.417], [7.502, 3.933, 1.738], [1.941, 7.136, 4.902], [5.209, 6.718, 4.44], [4.112, 0.834, 6.253], [2.743, 9.587, 10.248], [8.971, 8.854, 7.952], [5.684, 6.033, 1.293]], "B": [[7.811, 3.117, 4.579], [4.62, 10.324, 1.898], [7.111, 2.198, 10.083], [4.949, 7.149, 9.558], [3.07, 1.464, 8.5], [4.92, 2.936, 9.095], [2.364, 2.848, 1.367], [8.187, 7.236, 4.34], [7.151, 9.876, 1.622], [6.928, 8.654, 10.184], [0.572, 1.951, 10.361], [10.406, 8.906, 5.184], [1.177, 2.685, 3.466], [8.787, 5.926, 1.005], [1.681, 5.089, 6.822], [0.054, 4.472, 2.138], [8.42, 3.983, 6.773], [4.138, 8.763, 5.832], [3.325, 6.955, 0.275], [8.619, 9.367, 3.416], [4.64, 1.432, 3.618], [10.033, 6.465, 9.564], [1.934, 6.09, 2.222], [4.717, 3.33, 1.796], [0.23, 10.064, 10.046]], "O": [[8.222, 1.845, 4.778], [10.431, 2.352, 9.213], [1.075, 5.205, 1.65], [7.989, 7.549, 7.187], [3.684, 7.604, 5.109], [8.752, 2.932, 7.601], [7.444, 5.786, 1.164], [5.076, 6.597, 2.763], [5.358, 3.932, 8.302], [5.992, 7.66, 10.429], [9.315, 4.791, 1.656], [10.383, 1.167, 6.741], [5.01, 2.331, 2.632], [9.163, 6.578, 4.948], [6.88, 7.343, 4.753], [2.753, 0.289, 9.031], [1.434, 2.843, 0.371], [8.535, 8.04, 3.222], [2.736, 1.675, 7.117], [4.373, 6.062, 10.504], [9.977, 7.323, 8.513], [2.133, 6.117, 3.529], [4.537, 0.117, 3.233], [2.971, 5.132, 7.099], [8.203, 10.513, 7.101], [3.548, 10.073, 1.161], [7.887, 10.267, 2.725], [7.661, 1.262, 9.213], [1.075, 9.061, 10.259], [3.571, 7.963, 9.849], [5.382, 8.695, 6.36], [10.127, 8.635, 6.476], [0.023, 5.217, 9.475], [3.354, 9.827, 5.903], [5.705, 4.23, 1.492], [4.506, 1.811, 4.886], [3.603, 2.533, 9.136], [5.24, 6.751, 8.277], [5.46, 5.829, 5.987], [3.518, 3.534, 1.17], [9.095, 5.089, 7.262], [5.289, 0.825, 7.508], [7.889, 2.835, 0.443], [0.112, 3.463, 3.023], [2.501, 6.975, 1.298], [1.249, 2.308, 4.728], [7.529, 3.624, 3.39], [0.947, 3.89, 7.103], [5.888, 10.264, 1.321], [0.912, 8.473, 4.491], [7.697, 3.991, 5.663], [9.401, 6.831, 0.241], [1.038, 6.178, 6.227], [9.804, 10.118, 9.023], [2.141, 2.282, 2.588], [9.436, 9.843, 4.52], [0.392, 0.697, 0.315], [7.741, 9.066, 0.69], [5.748, 2.325, 10.012], [7.08, 9.16, 8.935]]}}, "structure_relaxed_by_dft": {"cubic_cell_side_angstrom": 10.533, "positions_angstrom": {"Al": [[6.381, 7.299, 6.696], [9.635, 6.727, 6.677], [10.157, 3.981, 8.371], [9.274, 1.253, 8.292], [9.048, 0.687, 5.678], [6.705, 0.18, 8.102], [1.221, 2.219, 6.428], [4.663, 5.246, 7.423], [7.511, 3.939, 1.748], [1.955, 7.148, 4.91], [5.216, 6.736, 4.442], [4.107, 0.85, 6.256], [2.752, 9.586, 10.273], [8.989, 8.864, 7.957], [5.689, 6.031, 1.3]], "B": [[7.804, 3.114, 4.593], [4.651, 10.313, 1.902], [7.112, 2.198, 10.101], [4.959, 7.163, 9.57], [3.087, 1.463, 8.521], [4.929, 2.962, 9.107], [2.354, 2.864, 1.371], [8.2, 7.25, 4.346], [7.191, 9.892, 1.605], [6.945, 8.662, 10.189], [0.566, 1.955, 10.371], [10.428, 8.919, 5.192], [1.169, 2.682, 3.484], [8.787, 5.93, 1.0], [1.691, 5.092, 6.822], [0.041, 4.483, 2.16], [8.426, 3.997, 6.793], [4.149, 8.785, 5.848], [3.334, 6.957, 0.277], [8.645, 9.387, 3.413], [4.657, 1.416, 3.615], [10.047, 6.473, 9.571], [1.94, 6.095, 2.235], [4.716, 3.326, 1.794], [0.23, 10.075, 10.051]], "O": [[8.215, 1.84, 4.804], [10.445, 2.352, 9.216], [1.057, 5.223, 1.672], [8.003, 7.558, 7.19], [3.695, 7.623, 5.118], [8.749, 2.95, 7.637], [7.44, 5.785, 1.152], [5.09, 6.625, 2.762], [5.375, 3.97, 8.329], [6.003, 7.675, 10.44], [9.31, 4.804, 1.679], [10.376, 1.176, 6.754], [4.992, 2.298, 2.603], [9.186, 6.603, 4.955], [6.89, 7.353, 4.76], [2.788, 0.296, 9.082], [1.424, 2.849, 0.372], [8.532, 8.06, 3.224], [2.723, 1.654, 7.135], [4.389, 6.069, 10.517], [9.993, 7.338, 8.521], [2.152, 6.121, 3.545], [4.58, 0.09, 3.244], [2.986, 5.134, 7.084], [8.205, 10.529, 7.107], [3.575, 10.049, 1.168], [7.94, 10.293, 2.699], [7.657, 1.259, 9.222], [1.08, 9.071, 10.262], [3.575, 7.968, 9.861], [5.394, 8.711, 6.383], [10.143, 8.649, 6.487], [0.025, 5.222, 9.487], [3.359, 9.849, 5.914], [5.709, 4.232, 1.513], [4.507, 1.813, 4.882], [3.611, 2.558, 9.121], [5.245, 6.768, 8.284], [5.465, 5.848, 5.99], [3.512, 3.552, 1.176], [9.125, 5.098, 7.266], [5.285, 0.851, 7.516], [7.892, 2.835, 0.452], [0.105, 3.473, 3.046], [2.514, 6.964, 1.3], [1.243, 2.296, 4.746], [7.52, 3.615, 3.399], [0.955, 3.89, 7.11], [5.919, 10.265, 1.31], [0.923, 8.485, 4.502], [7.702, 3.998, 5.678], [9.398, 6.835, 0.232], [1.042, 6.193, 6.243], [9.813, 10.134, 9.025], [2.131, 2.298, 2.594], [9.451, 9.851, 4.53], [0.388, 0.696, 0.308], [7.771, 9.072, 0.674], [5.75, 2.342, 10.025], [7.081, 9.178, 8.939]]}}, "run_times": ["melt and quench on the learned potential PET-MAD-S 1.6 (with VASP's single points, to correct its pressure), 6 runs (100 atoms): 3,479 to 6,987 s each on 4 vCPUs (AMD EPYC, Intel Xeon).", "r²SCAN+rVV10 relaxation in VASP, 6 runs (100 atoms): 214 to 363 s each on 16 vCPUs (AMD EPYC).", "r²SCAN response to a field in VASP, 4 runs (100 atoms): 821 to 1,258 s each on 16 vCPUs (AMD EPYC, Intel Xeon).", "r²SCAN+rVV10 force constants in VASP, 4 runs (100 atoms): 453 to 634 s each on 16 vCPUs (AMD EPYC, Intel Xeon).", "r²SCAN+rVV10 elastic constants in VASP, 6 runs (100 atoms): 553 to 1,588 s each on 16 vCPUs (AMD EPYC, Intel Xeon).", "HSE06 levels in VASP, 4 runs (100 atoms): 97 to 132 s each on 16 vCPUs (AMD EPYC, Intel Xeon).", "r²SCAN optical spectrum in VASP, 4 runs (100 atoms): 289 to 516 s each on 16 vCPUs (AMD EPYC, Intel Xeon)."]}